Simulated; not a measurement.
{"material": "amorphous Sc₂O₃ on InGaSb₂", "family": "amorphous insulators on silicon, germanium and other cubic channels", "design": {"channel": "InGaSb2", "host": "Sc", "guest": null, "share": 0.1, "nitrogen": 0}, "what": "one periodic stack of amorphous Sc₂O₃ and InGaSb₂(001), with two interfaces", "formula": "Ga24In24Sc70O117Sb40", "method": "A stack is periodic, with two abrupt interfaces on InGaSb₂(001), and has no native oxide, interlayer, hydrogen or fixed charge. Both of the channel's faces end in Ga and In. The insulator has just enough extra anions to take the electrons of the faces' cut bonds. The channel is an unstrained, ordered cell of eight atoms, and not a random alloy. The insulator was melted and quenched between the faces by the learned potential PET-MAD, with every mass set to 25 u, under restraints that keep the channel whole, its back bonds free of anions, the anions apart and the film unpolarised. Then r²SCAN relaxed it for up to about eight steps at one k-point, with the channel's inner planes held, and lined up the two sides by the potentials at their atoms. The insulator's edges are medians over 6 cells of the glass alone, which PET-MAD quenched and r²SCAN relaxed. They are from PBE0 with 1/ε∞ of exact exchange, in one snapshot of PET-MAD's zero-point and 300 K vibrations. The channel's edges are HSE06's at r²SCAN's lattice, with the valence edge raised as spin–orbit coupling raises r²SCAN's. The code is our DFT code, but for the channel's lattice and spin–orbit shift and the glass's ε∞, which are VASP's.", "check_against_measurements": {"summary": "This method failed its check, against internal photoemission from one group on 12 channels and photoemission from seven groups on silicon. Between channels, a change in the insulator's conduction edge over the channel's valence edge was 0.68 eV off (root mean square), where 0.5 was allowed and predicting no change gives 0.70. A change of insulator was 0.69 eV off for electrons, against 0.64, and 0.87 for holes, against 0.92. Without silica, both were about twice as far off as predicting no change. Against internal photoemission, the conduction edges of insulators other than silica lay 0.5 eV too low on silicon, on average, and 0.5 eV too high on germanium. Barriers for holes were 0.7 eV too high on average, and Al₂O₃'s and HfO₂'s on silicon 0.9 to 2.3 eV too high. Nine of the alloy channels weren't compared, SiGe among them. The channel's gap, which the barrier for electrons subtracts, is unchecked, as are the density, the permittivity and the bonds.", "properties": {}}, "caveats": ["The potential feels no long-range field, and it sets where the ions near the interface end up, and so the interface's dipole. Melting eight pairs again in r²SCAN moved their mean barriers by up to 0.7 eV, and the standard errors leave that out.", "A stack has a gap if r²SCAN gives it over 0.3 eV at its one k-point. The others are averaged in, and the mean is unsound if they are the majority.", "By our own rule, a cell is partly crystallised if its cations' strongest Bragg peak is over half a perfect crystal's. Glassy ones have 0.15 to 0.4 of it, and some lie between.", "The hybrid's gaps of these glasses can miss those of real films by about 2 eV either way. Silica's is 9.9 eV against a measured 8.9 (Afanas'ev and Stesmans, 2000)."], "caution": "Some of these results are doubtful; see the notes after them.", "this_stack": {"electron_barrier_ev": 2.595, "hole_barrier_ev": 3.062, "r2scan_gap_at_one_k_point_ev": 0.915}, "mean_of_all_stacks": {"electron_barrier_ev": 2.863, "hole_barrier_ev": 2.794, "percent_with_a_gap": 90.0}, "partly_crystallised": false, "strongest_bragg_peak_of_the_cations": 0.173, "mean_atom_of_the_channel_faces": {"bonds_to_insulator_anions": 2.188, "bonds_to_insulator_cations": 0.25, "bonds_along_the_face": 0.0, "share_with_under_four_bonds": 0.062}, "largest_force_left_ev_angstrom": 0.316, "quench_ps": 13.8, "structure_from_learned_potential": {"lattice_angstrom": [[12.697, 0.0, 0.0], [0.0, 12.697, 0.0], [0.0, 0.0, 34.189]], "sites_fractional": [["Ga", 0.0215, 0.0532, 0.4615], ["In", 0.2712, 0.2311, 0.4708], ["Ga", 0.9792, 0.4862, 0.4511], ["In", 0.2472, 0.7444, 0.4753], ["Ga", 0.4616, 0.9392, 0.4713], ["In", 0.7826, 0.2905, 0.4531], ["Ga", 0.4831, 0.4445, 0.4641], ["In", 0.7552, 0.7415, 0.4859], ["Sb", 0.1265, 0.362, 0.4202], ["Sb", 0.3926, 0.1049, 0.4221], ["Sb", 0.109, 0.8718, 0.425], ["Sb", 0.3871, 0.6186, 0.4263], ["Sb", 0.6116, 0.3675, 0.4114], ["Sb", 0.8896, 0.1356, 0.411], ["Sb", 0.6172, 0.854, 0.4259], ["Sb", 0.8727, 0.6415, 0.4184], ["Ga", 0.0096, 0.2576, 0.3685], ["In", 0.2447, 0.9925, 0.3748], ["Ga", 0.9999, 0.754, 0.3725], ["In", 0.2521, 0.502, 0.3747], ["Ga", 0.4936, 0.2383, 0.3705], ["In", 0.74, 0.9909, 0.3745], ["Ga", 0.4998, 0.7436, 0.3745], ["In", 0.7506, 0.5064, 0.3713], ["Sb", 0.1164, 0.125, 0.325], ["Sb", 0.3836, 0.375, 0.325], ["Sb", 0.1164, 0.625, 0.325], ["Sb", 0.3836, 0.875, 0.325], ["Sb", 0.6164, 0.125, 0.325], ["Sb", 0.8836, 0.375, 0.325], ["Sb", 0.6164, 0.625, 0.325], ["Sb", 0.8836, 0.875, 0.325], ["Ga", 0.0, 0.0, 0.2785], ["In", 0.25, 0.25, 0.2785], ["Ga", 0.0, 0.5, 0.2785], ["In", 0.25, 0.75, 0.2785], ["Ga", 0.5, 0.0, 0.2785], ["In", 0.75, 0.25, 0.2785], ["Ga", 0.5, 0.5, 0.2785], ["In", 0.75, 0.75, 0.2785], ["Sb", 0.1164, 0.375, 0.2321], ["Sb", 0.3836, 0.125, 0.2321], ["Sb", 0.1164, 0.875, 0.2321], ["Sb", 0.3836, 0.625, 0.2321], ["Sb", 0.6164, 0.375, 0.2321], ["Sb", 0.8836, 0.125, 0.2321], ["Sb", 0.6164, 0.875, 0.2321], ["Sb", 0.8836, 0.625, 0.2321], ["Ga", 0.0, 0.25, 0.1857], ["In", 0.25, 0.0, 0.1857], ["Ga", 0.0, 0.75, 0.1857], ["In", 0.25, 0.5, 0.1857], ["Ga", 0.5, 0.25, 0.1857], ["In", 0.75, 0.0, 0.1857], ["Ga", 0.5, 0.75, 0.1857], ["In", 0.75, 0.5, 0.1857], ["Sb", 0.1164, 0.125, 0.1393], ["Sb", 0.3836, 0.375, 0.1393], ["Sb", 0.1164, 0.625, 0.1393], ["Sb", 0.3836, 0.875, 0.1393], ["Sb", 0.6164, 0.125, 0.1393], ["Sb", 0.8836, 0.375, 0.1393], ["Sb", 0.6164, 0.625, 0.1393], ["Sb", 0.8836, 0.875, 0.1393], ["Ga", 0.0034, 0.9996, 0.0921], ["In", 0.2524, 0.2484, 0.0918], ["Ga", 0.004, 0.4958, 0.0916], ["In", 0.2543, 0.7463, 0.0899], ["Ga", 0.5011, 0.9998, 0.0922], ["In", 0.753, 0.2504, 0.09], ["Ga", 0.4976, 0.5029, 0.0927], ["In", 0.7533, 0.7476, 0.0942], ["Sb", 0.1286, 0.3715, 0.0393], ["Sb", 0.3903, 0.1285, 0.0451], ["Sb", 0.1164, 0.8741, 0.0446], ["Sb", 0.4011, 0.6315, 0.0394], ["Sb", 0.6217, 0.3903, 0.0475], ["Sb", 0.9045, 0.1315, 0.0422], ["Sb", 0.6339, 0.8841, 0.0487], ["Sb", 0.883, 0.6207, 0.0491], ["Ga", 0.0531, 0.2116, 0.9917], ["In", 0.2553, 0.0037, 0.9993], ["Ga", 0.9737, 0.7609, 0.0026], ["In", 0.2759, 0.4903, 0.9933], ["Ga", 0.5345, 0.245, 0.0033], ["In", 0.7905, 0.984, 0.0001], ["Ga", 0.5533, 0.7485, 0.9973], ["In", 0.7433, 0.5199, 0.9951], ["O", 0.422, 0.0594, 0.9444], ["Sc", 0.3155, 0.2698, 0.8449], ["O", 0.215, 0.2473, 0.7], ["O", 0.2398, 0.2118, 0.9068], ["O", 0.9888, 0.4759, 0.5758], ["O", 0.8604, 0.8366, 0.9822], ["O", 0.0072, 0.8708, 0.7138], ["Sc", 0.8223, 0.0431, 0.8074], ["O", 0.8969, 0.178, 0.8152], ["Sc", 0.0453, 0.2118, 0.7221], ["Sc", 0.8183, 0.7808, 0.8558], ["O", 0.5975, 0.4016, 0.6501], ["Sc", 0.4024, 0.1977, 0.9174], ["Sc", 0.5361, 0.7177, 0.6163], ["O", 0.8597, 0.9691, 0.862], ["Sc", 0.1605, 0.0576, 0.9157], ["Sc", 0.8843, 0.5051, 0.5285], ["O", 0.7452, 0.0201, 0.755], ["Sc", 0.8637, 0.3051, 0.8476], ["Sc", 0.6405, 0.8785, 0.5544], ["O", 0.7679, 0.2183, 0.5887], ["O", 0.7021, 0.9664, 0.6671], ["Sc", 0.37, 0.1644, 0.5957], ["Sc", 0.6955, 0.7814, 0.6803], ["O", 0.5572, 0.7046, 0.8216], ["Sc", 0.613, 0.5017, 0.708], ["O", 0.9072, 0.0562, 0.5796], ["O", 0.5225, 0.9372, 0.52], ["O", 0.7575, 0.4144, 0.7206], ["O", 0.6189, 0.449, 0.8948], ["O", 0.2893, 0.2098, 0.5382], ["Sc", 0.6577, 0.3541, 0.5389], ["O", 0.5107, 0.1335, 0.6257], ["O", 0.0775, 0.7154, 0.7611], ["O", 0.6085, 0.155, 0.9065], ["O", 0.8025, 0.2454, 0.8989], ["Sc", 0.0982, 0.9344, 0.7528], ["O", 0.3269, 0.0092, 0.5704], ["O", 0.138, 0.6276, 0.5911], ["O", 0.8613, 0.4222, 0.4761], ["Sc", 0.9532, 0.7118, 0.7174], ["O", 0.0931, 0.4799, 0.9157], ["O", 0.0125, 0.2774, 0.9459], ["O", 0.3089, 0.7078, 0.7045], ["Sc", 0.6429, 0.308, 0.9228], ["Sc", 0.9662, 0.874, 0.6569], ["O", 0.6749, 0.0041, 0.589], ["Sc", 0.5714, 0.9794, 0.6336], ["Sc", 0.3085, 0.6423, 0.5803], ["O", 0.1908, 0.4634, 0.6645], ["Sc", 0.3998, 0.8698, 0.553], ["Sc", 0.0107, 0.5901, 0.6316], ["O", 0.2581, 0.1226, 0.6346], ["Sc", 0.0392, 0.0874, 0.6154], ["Sc", 0.4784, 0.4544, 0.6111], ["O", 0.4424, 0.7117, 0.563], ["O", 0.212, 0.3897, 0.8568], ["Sc", 0.0931, 0.4205, 0.8137], ["Sc", 0.6273, 0.2542, 0.6261], ["Sc", 0.5834, 0.0389, 0.9489], ["O", 0.2251, 0.526, 0.7402], ["Sc", 0.848, 0.1619, 0.5363], ["Sc", 0.4073, 0.8327, 0.6988], ["Sc", 0.9929, 0.6508, 0.8042], ["O", 0.2229, 0.1681, 0.8122], ["Sc", 0.2183, 0.5441, 0.8849], ["O", 0.736, 0.3672, 0.9633], ["O", 0.336, 0.3231, 0.6089], ["O", 0.7294, 0.24, 0.5079], ["Sc", 0.36, 0.4946, 0.7679], ["Sc", 0.1989, 0.0097, 0.5286], ["O", 0.2701, 0.8091, 0.5931], ["O", 0.6217, 0.7247, 0.5212], ["O", 0.0997, 0.2871, 0.7696], ["Sc", 0.8118, 0.4952, 0.7673], ["O", 0.8336, 0.6482, 0.5292], ["O", 0.5785, 0.4674, 0.506], ["Sc", 0.5793, 0.8433, 0.8534], ["O", 0.861, 0.6557, 0.7602], ["O", 0.0489, 0.7035, 0.9606], ["O", 0.9157, 0.0364, 0.656], ["O", 0.1844, 0.3931, 0.5425], ["Sc", 0.7583, 0.7682, 0.9416], ["Sc", 0.379, 0.9802, 0.777], ["O", 0.532, 0.8098, 0.6651], ["O", 0.5493, 0.9644, 0.8922], ["O", 0.3835, 0.5492, 0.8675], ["O", 0.7944, 0.8588, 0.532], ["O", 0.1275, 0.0662, 0.7214], ["O", 0.4306, 0.3252, 0.8802], ["Sc", 0.077, 0.4666, 0.7177], ["O", 0.8926, 0.1813, 0.7221], ["O", 0.0972, 0.8894, 0.5384], ["O", 0.3982, 0.5062, 0.5609], ["O", 0.9868, 0.4837, 0.773], ["O", 0.923, 0.0463, 0.5019], ["O", 0.9409, 0.8296, 0.5906], ["O", 0.4226, 0.8116, 0.8717], ["O", 0.1448, 0.107, 0.4845], ["O", 0.8955, 0.5067, 0.9653], ["Sc", 0.7672, 0.086, 0.8932], ["Sc", 0.821, 0.7317, 0.5798], ["O", 0.0221, 0.0039, 0.7984], ["Sc", 0.1553, 0.7961, 0.9306], ["Sc", 0.2604, 0.9538, 0.621], ["Sc", 0.9023, 0.3478, 0.5931], ["O", 0.7117, 0.8503, 0.8122], ["Sc", 0.4121, 0.6811, 0.8407], ["O", 0.5079, 0.8436, 0.9605], ["Sc", 0.061, 0.1616, 0.82], ["Sc", 0.626, 0.921, 0.7664], ["O", 0.1047, 0.9425, 0.6265], ["O", 0.0242, 0.3131, 0.8505], ["O", 0.7762, 0.4308, 0.5646], ["Sc", 0.7879, 0.0734, 0.619], ["Sc", 0.1138, 0.2487, 0.5537], ["Sc", 0.1207, 0.5357, 0.5418], ["O", 0.6648, 0.6668, 0.9743], ["O", 0.97, 0.786, 0.8359], ["Sc", 0.5458, 0.0814, 0.8542], ["O", 0.261, 0.921, 0.9439], ["O", 0.9581, 0.2675, 0.5425], ["Sc", 0.9397, 0.9308, 0.5432], ["O", 0.3305, 0.9486, 0.6725], ["O", 0.0032, 0.3417, 0.6934], ["O", 0.0232, 0.5429, 0.4984], ["O", 0.8283, 0.3954, 0.6406], ["O", 0.3143, 0.4804, 0.9365], ["O", 0.3958, 0.5913, 0.6331], ["O", 0.5076, 0.8788, 0.5951], ["O", 0.4757, 0.9168, 0.7396], ["O", 0.5461, 0.3231, 0.5783], ["O", 0.7792, 0.4135, 0.8183], ["O", 0.1159, 0.0942, 0.5655], ["O", 0.2136, 0.6953, 0.8964], ["O", 0.135, 0.1011, 0.9722], ["Sc", 0.2338, 0.7087, 0.7562], ["Sc", 0.2663, 0.0892, 0.6947], ["Sc", 0.3366, 0.3669, 0.5444], ["O", 0.0694, 0.2573, 0.6129], ["O", 0.3389, 0.3474, 0.7891], ["O", 0.7024, 0.0939, 0.8392], ["O", 0.5927, 0.5629, 0.5915], ["Sc", 0.4147, 0.9019, 0.9204], ["O", 0.6909, 0.7989, 0.8912], ["Sc", 0.9737, 0.5863, 0.9267], ["Sc", 0.2581, 0.2367, 0.7618], ["Sc", 0.3152, 0.5579, 0.6841], ["O", 0.2365, 0.6463, 0.5244], ["O", 0.0493, 0.7384, 0.6453], ["Sc", 0.1184, 0.3263, 0.9011], ["O", 0.4976, 0.3027, 0.9537], ["O", 0.0846, 0.9129, 0.9047], ["O", 0.7383, 0.1841, 0.6658], ["O", 0.7404, 0.9937, 0.9416], ["O", 0.34, 0.6422, 0.7908], ["Sc", 0.8388, 0.3119, 0.6904], ["Sc", 0.4527, 0.4562, 0.9056], ["Sc", 0.5398, 0.6002, 0.5375], ["O", 0.4029, 0.1352, 0.8608], ["O", 0.6598, 0.6133, 0.6695], ["Sc", 0.1054, 0.7909, 0.592], ["O", 0.3789, 0.3628, 0.4867], ["O", 0.6586, 0.5566, 0.7599], ["O", 0.4412, 0.4996, 0.717], ["Sc", 0.0104, 0.9363, 0.8546], ["Sc", 0.2009, 0.3153, 0.6461], ["O", 0.347, 0.1081, 0.7447], ["O", 0.0678, 0.0932, 0.8716], ["O", 0.5174, 0.9687, 0.811], ["O", 0.6212, 0.1352, 0.9913], ["Sc", 0.7999, 0.0653, 0.7026], ["Sc", 0.73, 0.5184, 0.6255], ["Sc", 0.6893, 0.6954, 0.7848], ["O", 0.7871, 0.6373, 0.8311], ["O", 0.3287, 0.8883, 0.4962], ["Sc", 0.8775, 0.364, 0.9383], ["O", 0.9957, 0.5733, 0.6906], ["O", 0.2532, 0.8773, 0.7637], ["O", 0.862, 0.6931, 0.9087], ["O", 0.1006, 0.5658, 0.8349], ["O", 0.8561, 0.6109, 0.615], ["Sc", 0.7453, 0.5115, 0.8635], ["O", 0.8708, 0.4491, 0.8887], ["O", 0.8495, 0.7805, 0.678], ["O", 0.6619, 0.7897, 0.737], ["O", 0.6828, 0.7724, 0.604]]}, "structure_after_r2scan": {"lattice_angstrom": [[12.697, 0.0, 0.0], [0.0, 12.697, 0.0], [0.0, 0.0, 34.189]], "sites_fractional": [["Ga", 0.0153, 0.0554, 0.4617], ["In", 0.2621, 0.2361, 0.4722], ["Ga", 0.9722, 0.4914, 0.4512], ["In", 0.2386, 0.7506, 0.4768], ["Ga", 0.4506, 0.946, 0.4722], ["In", 0.7736, 0.2958, 0.4532], ["Ga", 0.4735, 0.4523, 0.4652], ["In", 0.7402, 0.7498, 0.4865], ["Sb", 0.1198, 0.3648, 0.4216], ["Sb", 0.3866, 0.1106, 0.4234], ["Sb", 0.1022, 0.8732, 0.4255], ["Sb", 0.3809, 0.625, 0.4276], ["Sb", 0.6031, 0.3732, 0.4122], ["Sb", 0.8844, 0.1412, 0.4116], ["Sb", 0.6079, 0.8582, 0.4268], ["Sb", 0.8676, 0.6466, 0.4184], ["Ga", 0.0087, 0.2575, 0.3685], ["In", 0.2433, 0.9923, 0.3757], ["Ga", 0.9985, 0.7524, 0.3721], ["In", 0.2505, 0.5014, 0.3756], ["Ga", 0.493, 0.2382, 0.3707], ["In", 0.7395, 0.9917, 0.3755], ["Ga", 0.4979, 0.7431, 0.3744], ["In", 0.7494, 0.5064, 0.3718], ["Sb", 0.1164, 0.125, 0.325], ["Sb", 0.3836, 0.375, 0.325], ["Sb", 0.1164, 0.625, 0.325], ["Sb", 0.3836, 0.875, 0.325], ["Sb", 0.6164, 0.125, 0.325], ["Sb", 0.8836, 0.375, 0.325], ["Sb", 0.6164, 0.625, 0.325], ["Sb", 0.8836, 0.875, 0.325], ["Ga", 0.0, 0.0, 0.2785], ["In", 0.25, 0.25, 0.2785], ["Ga", 0.0, 0.5, 0.2785], ["In", 0.25, 0.75, 0.2785], ["Ga", 0.5, 0.0, 0.2785], ["In", 0.75, 0.25, 0.2785], ["Ga", 0.5, 0.5, 0.2785], ["In", 0.75, 0.75, 0.2785], ["Sb", 0.1164, 0.375, 0.2321], ["Sb", 0.3836, 0.125, 0.2321], ["Sb", 0.1164, 0.875, 0.2321], ["Sb", 0.3836, 0.625, 0.2321], ["Sb", 0.6164, 0.375, 0.2321], ["Sb", 0.8836, 0.125, 0.2321], ["Sb", 0.6164, 0.875, 0.2321], ["Sb", 0.8836, 0.625, 0.2321], ["Ga", 0.0, 0.25, 0.1857], ["In", 0.25, 0.0, 0.1857], ["Ga", 0.0, 0.75, 0.1857], ["In", 0.25, 0.5, 0.1857], ["Ga", 0.5, 0.25, 0.1857], ["In", 0.75, 0.0, 0.1857], ["Ga", 0.5, 0.75, 0.1857], ["In", 0.75, 0.5, 0.1857], ["Sb", 0.1164, 0.125, 0.1393], ["Sb", 0.3836, 0.375, 0.1393], ["Sb", 0.1164, 0.625, 0.1393], ["Sb", 0.3836, 0.875, 0.1393], ["Sb", 0.6164, 0.125, 0.1393], ["Sb", 0.8836, 0.375, 0.1393], ["Sb", 0.6164, 0.625, 0.1393], ["Sb", 0.8836, 0.875, 0.1393], ["Ga", 0.0042, 0.9974, 0.0912], ["In", 0.2496, 0.2513, 0.0905], ["Ga", 0.0043, 0.4967, 0.0896], ["In", 0.2497, 0.7488, 0.0884], ["Ga", 0.5007, 0.0003, 0.0928], ["In", 0.7539, 0.2491, 0.0903], ["Ga", 0.4972, 0.5027, 0.0924], ["In", 0.7593, 0.7425, 0.0945], ["Sb", 0.1339, 0.3721, 0.0335], ["Sb", 0.3776, 0.1149, 0.0465], ["Sb", 0.1118, 0.8745, 0.0412], ["Sb", 0.3981, 0.6322, 0.0386], ["Sb", 0.6146, 0.3802, 0.0481], ["Sb", 0.9046, 0.13, 0.041], ["Sb", 0.6399, 0.8854, 0.0517], ["Sb", 0.8843, 0.6205, 0.045], ["Ga", 0.0529, 0.2085, 0.9888], ["In", 0.2527, 0.9943, 0.9925], ["Ga", 0.9763, 0.7602, 0.9956], ["In", 0.2852, 0.4936, 0.9854], ["Ga", 0.52, 0.2291, 0.0072], ["In", 0.7928, 0.9761, 0.0002], ["Ga", 0.5493, 0.7553, 0.0022], ["In", 0.733, 0.5127, 0.9974], ["O", 0.3456, 0.0486, 0.9391], ["Sc", 0.3111, 0.2832, 0.8465], ["O", 0.2026, 0.2526, 0.7024], ["O", 0.2349, 0.2342, 0.9062], ["O", 0.9732, 0.4885, 0.5765], ["O", 0.8549, 0.8298, 0.9769], ["O", 0.993, 0.8799, 0.7139], ["Sc", 0.8084, 0.053, 0.808], ["O", 0.8806, 0.1867, 0.8175], ["Sc", 0.0323, 0.2181, 0.7224], ["Sc", 0.8045, 0.8084, 0.8547], ["O", 0.5786, 0.4105, 0.6536], ["Sc", 0.3935, 0.1989, 0.9194], ["Sc", 0.5234, 0.7275, 0.6176], ["O", 0.8528, 0.9801, 0.8625], ["Sc", 0.1736, 0.0781, 0.9107], ["Sc", 0.8729, 0.5136, 0.5274], ["O", 0.7294, 0.0281, 0.7566], ["Sc", 0.8506, 0.3181, 0.8492], ["Sc", 0.6279, 0.8878, 0.5555], ["O", 0.758, 0.2291, 0.5892], ["O", 0.6859, 0.9719, 0.6701], ["Sc", 0.3604, 0.1727, 0.5965], ["Sc", 0.6807, 0.7913, 0.6833], ["O", 0.536, 0.7178, 0.8223], ["Sc", 0.5989, 0.5089, 0.7117], ["O", 0.895, 0.0646, 0.5797], ["O", 0.5108, 0.9444, 0.521], ["O", 0.7441, 0.4208, 0.7229], ["O", 0.6147, 0.4671, 0.8937], ["O", 0.2778, 0.2202, 0.5391], ["Sc", 0.6466, 0.3583, 0.5392], ["O", 0.4999, 0.143, 0.6271], ["O", 0.0598, 0.7337, 0.7646], ["O", 0.5895, 0.1529, 0.9092], ["O", 0.7804, 0.2523, 0.8981], ["Sc", 0.0842, 0.9403, 0.7535], ["O", 0.3157, 0.019, 0.5718], ["O", 0.125, 0.6373, 0.5931], ["O", 0.8541, 0.4267, 0.4758], ["Sc", 0.941, 0.7214, 0.7187], ["O", 0.0984, 0.4827, 0.9181], ["O", 0.0008, 0.2735, 0.9441], ["O", 0.2939, 0.716, 0.7041], ["Sc", 0.6145, 0.3142, 0.9212], ["Sc", 0.9495, 0.8828, 0.6573], ["O", 0.6631, 0.0118, 0.5912], ["Sc", 0.5584, 0.988, 0.6352], ["Sc", 0.2953, 0.6502, 0.5827], ["O", 0.1875, 0.4646, 0.6698], ["Sc", 0.3871, 0.8776, 0.5545], ["Sc", 0.9949, 0.6028, 0.6318], ["O", 0.2505, 0.1339, 0.6366], ["Sc", 0.0262, 0.096, 0.6158], ["Sc", 0.4638, 0.462, 0.6132], ["O", 0.4289, 0.7198, 0.5654], ["O", 0.1975, 0.3977, 0.8546], ["Sc", 0.0751, 0.4288, 0.8122], ["Sc", 0.6137, 0.2659, 0.6284], ["Sc", 0.587, 0.0222, 0.95], ["O", 0.2131, 0.5379, 0.7456], ["Sc", 0.8419, 0.17, 0.5362], ["Sc", 0.393, 0.8409, 0.7005], ["Sc", 0.9738, 0.666, 0.8072], ["O", 0.212, 0.1833, 0.8161], ["Sc", 0.206, 0.544, 0.88], ["O", 0.7103, 0.369, 0.9616], ["O", 0.3284, 0.332, 0.6098], ["O", 0.7222, 0.2462, 0.5083], ["Sc", 0.3498, 0.5123, 0.7768], ["Sc", 0.1874, 0.0172, 0.5297], ["O", 0.2578, 0.8192, 0.5947], ["O", 0.6103, 0.7311, 0.5243], ["O", 0.085, 0.2889, 0.7711], ["Sc", 0.8031, 0.5049, 0.7686], ["O", 0.8223, 0.6573, 0.5288], ["O", 0.5662, 0.4732, 0.508], ["Sc", 0.5645, 0.8432, 0.8581], ["O", 0.8514, 0.6642, 0.7621], ["O", 0.0396, 0.7057, 0.9499], ["O", 0.9002, 0.0449, 0.6563], ["O", 0.1734, 0.4048, 0.5456], ["Sc", 0.7458, 0.7496, 0.9431], ["Sc", 0.3638, 0.9853, 0.7781], ["O", 0.5176, 0.8183, 0.6668], ["O", 0.5237, 0.9671, 0.896], ["O", 0.373, 0.5369, 0.8473], ["O", 0.7809, 0.8682, 0.5326], ["O", 0.113, 0.0719, 0.7219], ["O", 0.4383, 0.3305, 0.8843], ["Sc", 0.0682, 0.4751, 0.7175], ["O", 0.8792, 0.1873, 0.723], ["O", 0.0853, 0.8976, 0.5399], ["O", 0.387, 0.5158, 0.5624], ["O", 0.9771, 0.4908, 0.7711], ["O", 0.9176, 0.0548, 0.5025], ["O", 0.9267, 0.8376, 0.5911], ["O", 0.4326, 0.7877, 0.8852], ["O", 0.1399, 0.1072, 0.4839], ["O", 0.8919, 0.4856, 0.97], ["Sc", 0.7562, 0.0954, 0.8927], ["Sc", 0.8055, 0.7398, 0.5798], ["O", 0.0148, 0.0133, 0.8007], ["Sc", 0.1611, 0.7862, 0.9205], ["Sc", 0.2485, 0.9646, 0.6223], ["Sc", 0.8798, 0.3605, 0.5928], ["O", 0.6985, 0.8612, 0.815], ["Sc", 0.3806, 0.6933, 0.8431], ["O", 0.52, 0.8652, 0.9663], ["Sc", 0.0483, 0.1738, 0.8205], ["Sc", 0.6096, 0.9286, 0.7691], ["O", 0.092, 0.9527, 0.6274], ["O", 0.0108, 0.3213, 0.8495], ["O", 0.7635, 0.4398, 0.5632], ["Sc", 0.7758, 0.0862, 0.619], ["Sc", 0.1035, 0.2606, 0.5569], ["Sc", 0.1069, 0.5455, 0.5434], ["O", 0.6498, 0.6639, 0.9779], ["O", 0.9618, 0.7984, 0.8419], ["Sc", 0.5293, 0.0817, 0.8568], ["O", 0.2673, 0.8503, 0.9559], ["O", 0.9486, 0.2775, 0.5451], ["Sc", 0.9271, 0.9378, 0.5436], ["O", 0.3189, 0.9577, 0.6738], ["O", 0.9891, 0.35, 0.6948], ["O", 0.0135, 0.5498, 0.4987], ["O", 0.8078, 0.4031, 0.6416], ["O", 0.3258, 0.5099, 0.9278], ["O", 0.3826, 0.5946, 0.6358], ["O", 0.4955, 0.8878, 0.5964], ["O", 0.4631, 0.9283, 0.7407], ["O", 0.5385, 0.3329, 0.5804], ["O", 0.7823, 0.4375, 0.8223], ["O", 0.1049, 0.1042, 0.5663], ["O", 0.2329, 0.699, 0.8806], ["O", 0.1318, 0.0978, 0.9674], ["Sc", 0.2157, 0.7174, 0.7552], ["Sc", 0.2537, 0.0964, 0.6971], ["Sc", 0.3252, 0.3772, 0.5449], ["O", 0.0654, 0.2623, 0.6158], ["O", 0.3312, 0.3558, 0.7906], ["O", 0.6843, 0.0936, 0.8402], ["O", 0.5797, 0.5723, 0.5942], ["Sc", 0.404, 0.8875, 0.9275], ["O", 0.6887, 0.8113, 0.8947], ["Sc", 0.9602, 0.565, 0.9285], ["Sc", 0.2467, 0.2467, 0.7643], ["Sc", 0.3087, 0.5631, 0.689], ["O", 0.2243, 0.656, 0.5265], ["O", 0.0346, 0.75, 0.6458], ["Sc", 0.1033, 0.331, 0.8999], ["O", 0.4825, 0.2877, 0.9587], ["O", 0.1283, 0.9236, 0.8954], ["O", 0.7246, 0.1922, 0.6667], ["O", 0.7414, 0.0102, 0.9426], ["O", 0.3266, 0.6714, 0.7896], ["Sc", 0.8257, 0.3203, 0.6919], ["Sc", 0.4521, 0.4787, 0.8926], ["Sc", 0.5264, 0.6065, 0.5397], ["O", 0.391, 0.1458, 0.8617], ["O", 0.6466, 0.6218, 0.6731], ["Sc", 0.0933, 0.8016, 0.5931], ["O", 0.3687, 0.3702, 0.4875], ["O", 0.6493, 0.5642, 0.7627], ["O", 0.4313, 0.514, 0.7245], ["Sc", 0.0097, 0.9508, 0.8562], ["Sc", 0.1959, 0.3183, 0.6481], ["O", 0.3319, 0.1157, 0.7476], ["O", 0.0581, 0.1086, 0.8737], ["O", 0.4964, 0.9657, 0.815], ["O", 0.597, 0.1133, 0.9946], ["Sc", 0.7833, 0.0729, 0.7033], ["Sc", 0.7131, 0.5316, 0.629], ["Sc", 0.6706, 0.7022, 0.7884], ["O", 0.7791, 0.658, 0.8333], ["O", 0.3181, 0.8945, 0.4975], ["Sc", 0.8574, 0.3507, 0.941], ["O", 0.9888, 0.5845, 0.6909], ["O", 0.2396, 0.888, 0.7625], ["O", 0.8247, 0.6463, 0.9123], ["O", 0.0737, 0.5701, 0.8382], ["O", 0.8394, 0.6217, 0.6166], ["Sc", 0.7528, 0.536, 0.8714], ["O", 0.8736, 0.4443, 0.8935], ["O", 0.8349, 0.7887, 0.6803], ["O", 0.6472, 0.7978, 0.7403], ["O", 0.6695, 0.781, 0.6057]]}, "definitions": "The barrier for holes is the channel's valence edge less the insulator's, and that for electrons is the insulator's conduction edge less the channel's. By our own rule, the glass's valence edge passes over one filled level for every 20 anions, which in oxides usually puts it 0.2 to 0.7 eV under the highest, and with nitrogen can put it further. Its conduction edge passes over up to as many empty levels that are spread over fewer than ten atoms.", "notes_on_the_results": {"caveats": ["The channel has next to no gap in this calculation, and any that the real one has would lower the barrier for electrons."]}, "run_times": ["r²SCAN and HSE06 on the channel's crystal in our DFT code (8 atoms): 296 s on 16 vCPUs (Intel Xeon).", "melt, quench and vibrations of the glass with PET-MAD, 6 runs (105 atoms): 959 to 2,937 s each on 4 vCPUs (AMD EPYC, Intel Xeon).", "r²SCAN relaxation of the glass in our DFT code, 6 runs (105 atoms): 75 to 466 s each on 16 vCPUs (AMD EPYC, Intel Xeon).", "levels of the glass in our DFT code, once with HSE06 and twice with dielectric-dependent PBE0, 6 runs (105 atoms): 253 to 497 s each on 16 vCPUs (AMD EPYC).", "melt and quench of the insulator on the channel with PET-MAD, 10 runs (275 atoms): 616 to 1,248 s each on 16 vCPUs (AMD EPYC, Intel Xeon).", "r²SCAN relaxation of the stack in our DFT code, 10 runs (275 atoms): 329 to 1,040 s each on 16 vCPUs (AMD EPYC, Intel Xeon)."]}